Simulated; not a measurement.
{"formula": "LiY3SiS7", "space_group": "P6_3", "property": "electric field gradients and quadrupole couplings", "method": {"name": "r²SCAN", "program": "dft", "known_error": "In our tests on 74 crystals, 83 quadrupole couplings of various elements lay typically 10% from the measured ones, and within 25% four times in five, though small ones can be far off."}, "notes": ["The gradients are for atoms at rest. Vzz is the tensor's principal value of largest size. A coupling is the size of eQVzz/h, for the isotope's tabulated quadrupole moment Q (Stone, IAEA, INDC(NDS)-0833, 2021). A site's number counts its element's sites in the structure's order.", "The remaining notes are on the crystal's structure and ground state.", "The gap in r²SCAN is typically 20 to 30% too narrow, by our tests."], "caution": "Some of these results are doubtful; see the notes after them.", "structure": {"cell": {"a": 9.818, "c": 5.747}, "sites": [["Li", "2a", 0, 0, 0], ["Y", "6c", 0.1339, 0.3592, 0.2817], ["Si", "2b", "1/3", "2/3", 0.8667], ["S", "2b", "1/3", "2/3", 0.5004], ["S", "6c", 0.0946, 0.2484, 0.7358], ["S", "6c", 0.1056, 0.5817, 0.0146]], "relaxed_in": "r²SCAN", "starting_structure": "a guess, made by putting other elements into another crystal's structure, and relaxing or resizing it with learned potentials"}, "values": {"sites": {"Li": {"Vzz_1e21_V_per_m2": 0.0}, "Y": {"Vzz_1e21_V_per_m2": -6.02, "asymmetry": 0.56}, "Si": {"Vzz_1e21_V_per_m2": -0.78, "asymmetry": 0.0}, "S1": {"Vzz_1e21_V_per_m2": 9.69, "asymmetry": 0.0, "isotope": "33S", "quadrupole_coupling_size_MHz": 16.3, "highest_NQR_line_MHz": 8.13}, "S2": {"Vzz_1e21_V_per_m2": -2.3, "asymmetry": 0.85, "isotope": "33S", "quadrupole_coupling_size_MHz": 3.85, "highest_NQR_line_MHz": 2.15}, "S3": {"Vzz_1e21_V_per_m2": 9.68, "asymmetry": 0.12, "isotope": "33S", "quadrupole_coupling_size_MHz": 16.2, "highest_NQR_line_MHz": 8.14}}}, "ground_state": {"method": "r²SCAN", "program": "dft", "energy_above_hull_meV_per_atom": 0, "magnetic_order": "none"}, "notes_on_the_results": {"notes": ["At Li, Vzz is under 0.005 in size, and is counted as zero.", "Where the asymmetry is near 1, Vzz's sign and axis say little."]}, "run_times": {"this_property": ["r²SCAN single point with electric field gradients (24 atoms, 112 k-points): 8 s on 16 vCPUs (Intel Xeon)."]}}